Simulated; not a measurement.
{"formula": "LiCuCl4", "space_group": "P2_1/c", "property": "electric field gradients and quadrupole couplings", "method": {"name": "r²SCAN+rVV10", "program": "dft", "known_error": "In our tests on 74 crystals, 83 quadrupole couplings of various elements lay typically 10% from the measured ones, and within 25% four times in five, though small ones can be far off."}, "notes": ["The gradients are for atoms at rest. Vzz is the tensor's principal value of largest size. A coupling is the size of eQVzz/h, for the isotope's tabulated quadrupole moment Q (Stone, IAEA, INDC(NDS)-0833, 2021). A site's number counts its element's sites in the structure's order."], "caution": "Some of these results are doubtful; see the notes after them.", "structure": {"cell": {"a": 6.018, "b": 3.692, "c": 12.315, "beta": 117.05}, "sites": [["Li", "2a", 0, 0, 0], ["Cu", "2d", 0.5, 0, 0.5], ["Cl", "4e", 0.2114, 0.1442, 0.8693], ["Cl", "4e", 0.3083, 0.4991, 0.1131]], "relaxed_in": "r²SCAN+rVV10", "starting_structure": "a calculated one from the Alexandria database"}, "values": {"sites": {"Li": {"Vzz_1e21_V_per_m2": -0.041, "asymmetry": 0.97, "isotope": "7Li", "quadrupole_coupling_size_MHz": 0.04, "highest_NQR_line_MHz": 0.023}, "Cu": {"Vzz_1e21_V_per_m2": -15.6, "asymmetry": 0.01, "Vzz_axis": "at 90° to its shortest bond (to Cl)", "isotope": "63Cu", "quadrupole_coupling_size_MHz": 82.8, "highest_NQR_line_MHz": 41.4}, "Cl1": {"Vzz_1e21_V_per_m2": 24.0, "asymmetry": 0.17, "isotope": "35Cl", "quadrupole_coupling_size_MHz": 47.4, "highest_NQR_line_MHz": 23.8}, "Cl2": {"Vzz_1e21_V_per_m2": 25.3, "asymmetry": 0.15, "isotope": "35Cl", "quadrupole_coupling_size_MHz": 50.0, "highest_NQR_line_MHz": 25.1}}}, "ground_state": {"method": "r²SCAN+rVV10", "program": "dft", "energy_above_hull_meV_per_atom": 43, "magnetic_order": "none"}, "notes_on_the_results": {"notes": ["Among the atoms of Cu, Vzz lies along 2 different directions.", "By Löwdin's projections, Cu's d orbitals hold 9.36 electrons, and dxy + dx²−y² − (dxz + dyz)/2 − dz² is −0.57, with z along the axis of Vzz. These counts move charge from anions to cations, so they compare only between sites with like neighbours, and to about 0.03 electron. A positive imbalance makes Vzz more positive, but uneven p orbitals, which aren't counted, often outweigh it.", "Where the asymmetry is near 1, Vzz's sign and axis say little.", "The remaining notes are on the crystal's structure and ground state.", "At its size, the gap in r²SCAN+rVV10 is typically 20 to 40% too narrow, by our tests, and can be under half the real one."]}, "run_times": {"this_property": ["r²SCAN+rVV10 single point with electric field gradients (12 atoms, 160 k-points): 8 s on 16 vCPUs (Intel Xeon).", "r²SCAN+rVV10 single point (12 atoms, 160 k-points): 10 s on 16 vCPUs (Intel Xeon).", "Together these used 4.8 vCPU-minutes."]}}